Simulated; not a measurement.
{"fragment": "SiH3CH3", "formula": "SiCH6", "covered_by": "Ni*, 18 in the cell, or 15.6 a nm²", "face": "NiSi₂(111)", "about": "Part of a network of reactions for the thermal atomic layer deposition of NiSi2 on itself. The slab was cut from the crystal at rev-vdW-DF2's lattice (a = 5.437 Å), and is 10.9 Å thick, with its lowest 50% of atoms held and Si outermost. In rev-vdW-DF2 it had the lowest surface energy of 18 endings of 9 low-index faces that aren't polar, each in its smallest cell, at chemical potentials midway between those of the film's equilibria with its two neighbouring solids. In rev-vdW-DF2's tests of this slab with Cl, CO and an adatom, a finer k-mesh than the energies' moved an energy of adsorption by up to 0.02 eV (2.5%), a wider cell (where the site was the same) by 0.009 eV (1.1%), and more held layers by 0.01 eV (1.2%), where the percentages are of those energies' mean size.", "method": "Plane-wave PAW DFT in our DFT code. rev-vdW-DF2 made the structures and vibrations, from starts that learned potentials proposed, and r²SCAN+rVV10, optB88-vdW and RPBE are single points on those structures. optB88-vdW is close kin to rev-vdW-DF2, so their agreement shows little. RPBE has no dispersion, so it binds large fragments too weakly, to the slab and to each other. A star marks what is adsorbed. Energies are electronic, with no zero-point energy unless they say so. PET-MAD ran with D3 dispersion. The slab is Ni36Si72, with its lowest 54 atoms held, in a cell of 1.15 nm² by 30 Å, with a dipole correction. Its k-mesh is 2×2 shifted for structures and 3×3 shifted for energies, which are extrapolated from a Gaussian smearing of 0.2 eV. Each energy had a search for lower electronic states. rev-vdW-DF2's also tested for a magnet, and the other methods have spin only where it found one. But r²SCAN+rVV10, which favours magnets, was tried with spin on this layer in any case. In a bond or a structure the slab's atoms are marked (s) and the layer's (l), and z is from the slab's highest atom under the layer alone. Atoms count as bonded within 1.22 times the sum of their covalent radii plus 0.1 Å, and hollows of different stacking aren't told apart. Wavenumbers are with the slab held still, so by the reduced mass the stretch of a bond to one of its atoms is too low, by up to about half where that atom is much the lighter. The layer is held still too, so the stretch of a heavy atom's bond to one of its light atoms can be several times too low. The layer serves as the surface. Its atoms stay near their places in the lowest arrangement found in which all touch the slab, and none of the slab's moves by over about 1.8 Å. Each energy is taken against that layer alone. Whatever the equation names is added to the whole layer. Whether such a layer would form, or last at a process's temperature, isn't tested here.", "the_layer_alone_in_rev-vdW-DF2": {"copies_by_their_bonds": {"Ni to 3 Ni and 4 Si": 9, "Ni to 1 Ni and 3 Si": 9}, "contacts_of_bonding_length_between_copies": {"Ni–Ni": 27}, "it_rebuilds_the_face": "It moves atoms of the slab by up to about 1.4 Å."}, "known_errors": ["Against 9 binding energies of H, O and small molecules on Ru, Rh and Ir, derived from measurements, the mean absolute error was 0.33 eV (29% of the mean size) in rev-vdW-DF2, 0.49 (43%) in r²SCAN+rVV10, 0.33 (29%) in optB88-vdW and 0.29 (25%) in RPBE. In rev-vdW-DF2, all of them were too strong. RPBE's error is mostly that of NH₃ and two alkanes, which it binds too weakly or not at all. In rev-vdW-DF2, 7 differences between them of over 0.2 eV (0.61 on average) were 25% off, and 100% had the right sign. So rev-vdW-DF2 missed our pass mark (0.2 eV and 25%, with differences under 50% off and 85% right in sign). Trends between faces are barely tested. No measured case had a halogen, a precursor or a large ligand, or was on Mo or a compound.", "That check is of clean faces. Among spectators only two values were checked, water's binding among O on Ru and CO's barrier to burning among O on Rh (with 0.44 of a layer, against the measured 0.5), and the mean absolute error was 0.18 eV (20% of the mean size) in rev-vdW-DF2, 0.33 (37%) in r²SCAN+rVV10, 0.18 (21%) in optB88-vdW and 0.27 (30%) in RPBE. These are too few for a pass.", "A lower arrangement may exist. A fragment that is no step's reactant has seldom had such a start.", "Of 161 random states and tops on covered faces, a search twice as long from another seed found one lower by over 0.1 eV for 29 (18%), by 1.12 eV at most, and only a higher one for 25. It found one for 1 of the 2 that had none.", "In 14 random cases with no spin in the narrower cells, VASP's r²SCAN+rVV10 gave the saddles' heights over their two ends within 0.008 eV of this program's on average (1.0% of their mean size), and 0.04 eV at worst."], "search": "The learned potential PET-MAD relaxed 40 starts, and then 16 changes to the lowest. The starts brought the free molecule down onto the layer, and as that could bond its centre to the surface, 24 more were docked. Another learned potential relaxed the lowest again, with more starts. DFT relaxed 5 of the proposed structures.", "reaction": "SiH3CH3(g) → SiH3CH3*", "its_energy_eV": {"covered": {"rev-vdW-DF2": -1.62, "r²SCAN+rVV10": -1.97, "optB88-vdW": -1.39, "RPBE": -0.86, "range": "1.11 eV, 76% of their mean size (0.58 eV without RPBE)", "signs": "agree"}, "clean": {"rev-vdW-DF2": -0.28, "r²SCAN+rVV10": -0.28, "optB88-vdW": -0.35, "RPBE": 0.14}}, "rise_from_the_clean_face_eV": {"rev-vdW-DF2": -1.34, "r²SCAN+rVV10": -1.69, "optB88-vdW": -1.05, "RPBE": -1.0, "range": "0.69 eV, 54% of their mean size (0.64 eV without RPBE)", "signs": "agree"}, "in_rev-vdW-DF2": {"bonded": "Si to 3 Ni and 1 Si; H to 1 Ni (×3)", "bonded_on_the_clean_face": "no bond to the slab", "bonds_to_the_slab_Å": {"Si5–Ni(l)": [2.41, 2.42, 2.42], "Si5–Si(s)": [2.74], "H6–Ni(l)": [1.55], "H7–Ni(l)": [1.54], "H8–Ni(l)": [1.54]}, "own_bonds_Å": {"C1–H2": 1.1, "C1–H3": 1.1, "C1–H4": 1.1, "C1–Si5": 1.9, "Si5–H6": 1.73, "Si5–H7": 1.74, "Si5–H8": 1.73}, "bader_charge_e": -0.01, "bader_charges_e": {"C1": -0.65, "H2": 0.02, "H3": 0.02, "H4": 0.02, "Si5": 1.91, "H6": -0.45, "H7": -0.44, "H8": -0.44}, "work_function_eV": {"the_layer_alone": 4.96, "with_it": 4.64}, "wavenumbers_cm-1": "65 77 192 198 202 214 289 301 338 646 767 767 932 988 997 1222 1404 1404 1732 1738 1739 2945 3027 3029", "structure_Å": "C1 0.00 0.00 3.92; H2 0.00 1.03 4.29; H3 0.89 -0.52 4.29; H4 -0.90 -0.52 4.28; Si5 0.01 0.00 2.01; H6 1.51 0.86 2.14; H7 -1.49 0.88 2.14; H8 0.02 -1.73 2.14; Si(s) 0.01 0.01 -0.73; Ni(l) 1.71 1.00 0.62; Ni(l) 0.00 -1.97 0.62; Ni(l) -1.70 0.99 0.62"}, "notes": ["SiH3CH3* is bound differently on the clean face (no bond to the slab), so the two faces' values are of unlike states."], "run_times": ["a search for a fragment's layers with the learned potential PET-MAD (135 atoms): 3,081 s on 16 vCPUs (AMD EPYC).", "anneals by molecular dynamics, and relaxations with a learned potential, and not DFT (126 atoms): 50 s on one shared H100.", "relaxations with a learned potential, and not DFT, 2 runs (126 to 134 atoms): 1 to 17 s each on one shared H100.", "rev-vdW-DF2 relaxation of a slab in our DFT code, 8 runs (126 to 134 atoms): 172 to 535 s each on 16 vCPUs (AMD EPYC, Intel Xeon).", "rev-vdW-DF2 single point on a slab in our DFT code, with a search for lower electronic states, 5 runs (126 to 134 atoms): 41 to 895 s each on 16 vCPUs (AMD EPYC, Intel Xeon).", "a search for a fragment's poses with the learned potential PET-MAD (134 atoms): 954 s on 16 vCPUs (Intel Xeon).", "r²SCAN+rVV10 single point on a slab in our DFT code, with a search for lower electronic states, 2 runs (126 to 134 atoms): 193 to 452 s each on 16 vCPUs (AMD EPYC, Intel Xeon).", "optB88-vdW single point on a slab in our DFT code, with a search for lower electronic states, 2 runs (126 to 134 atoms): 110 to 173 s each on 16 vCPUs (Intel Xeon).", "RPBE single point on a slab in our DFT code, with a search for lower electronic states, 2 runs (126 to 134 atoms): 60 to 64 s each on 16 vCPUs (AMD EPYC).", "r²SCAN+rVV10 single point on a slab in our DFT code, with a search for lower electronic states, 2 runs (126 to 134 atoms): 729 to 747 s each on 32 vCPUs (AMD EPYC, Intel Xeon).", "rev-vdW-DF2 force constants of an adsorbate by finite differences in our DFT code, 2 runs (134 atoms): 721 to 814 s each on 16 vCPUs (AMD EPYC, Intel Xeon)."]}